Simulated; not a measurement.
{"formula": "MnPd14Bi", "space_group": "P4/mmm", "property": "electric field gradients and quadrupole couplings", "method": {"name": "r²SCAN", "program": "our DFT code", "known_error": "In our tests on 74 crystals, none a known magnet or with a U, 83 quadrupole couplings lay typically 10% from the measured ones, but small ones can be far off, and in four salts with nearly degenerate d orbitals Fe's Mössbauer splittings were mostly 1.6 to 3 times too large."}, "notes": ["The gradients are for atoms at rest. Vzz is the tensor's principal value of largest size. A coupling is the size of eQVzz/h, for the isotope's tabulated quadrupole moment Q (Stone, IAEA, INDC(NDS)-0833, 2021, and for Bi arXiv:2503.19488). A site's number counts its element's sites in the structure's order. The gradients are calculated with harder PAW data than usual, which can change the gradients at elements other than Bi by about a tenth.", "Spin–orbit coupling is left out, which can move the gradients at and beside Bi. In our tests it moved some heavy elements' by next to nothing, and Bi's in Bi₂Se₃ by over half.", "The gradients are those of the magnetic state, whose order, uneven filling of the orbitals or slight distortion can give a site a gradient or an asymmetry that the structure's symmetry forbids. Where it makes a site's atoms differ, the largest is given. An NQR line leaves out the hyperfine field of that order, which would split it.", "The remaining notes are on the crystal's structure and ground state.", "r²SCAN can give a metal moments that are too large, or that the real one lacks, and can choose the wrong order."], "caution": "Some of these results are doubtful; see the notes after them.", "values": {"sites": {"Mn": {"Vzz_1e21_V_per_m2": -0.88, "asymmetry": 0.0, "isotope": "55Mn", "quadrupole_coupling_size_MHz": 6.99, "highest_NQR_line_MHz": 2.1}, "Pd1": {"Vzz_1e21_V_per_m2": -2.7, "asymmetry": 0.0, "isotope": "105Pd", "quadrupole_coupling_size_MHz": 43.1, "highest_NQR_line_MHz": 12.9}, "Pd2": {"Vzz_1e21_V_per_m2": -3.64, "asymmetry": 0.0, "isotope": "105Pd", "quadrupole_coupling_size_MHz": 58.0, "highest_NQR_line_MHz": 17.4}, "Pd3": {"Vzz_1e21_V_per_m2": -0.81, "asymmetry": 0.01, "isotope": "105Pd", "quadrupole_coupling_size_MHz": 12.9, "highest_NQR_line_MHz": 3.88}, "Pd4": {"Vzz_1e21_V_per_m2": -5.2, "asymmetry": 0.99, "isotope": "105Pd", "quadrupole_coupling_size_MHz": 83.0, "highest_NQR_line_MHz": 22.0}, "Pd5": {"Vzz_1e21_V_per_m2": 2.48, "asymmetry": 0.54, "isotope": "105Pd", "quadrupole_coupling_size_MHz": 39.6, "highest_NQR_line_MHz": 11.3}, "Bi": {"Vzz_1e21_V_per_m2": -5.61, "asymmetry": 0.0, "Vzz_axis": "along c", "isotope": "209Bi", "quadrupole_coupling_size_MHz": 57.3, "highest_NQR_line_MHz": 9.54}}}, "structure": {"cell": {"a": 5.614, "c": 7.843}, "sites": [["Mn", "1a", 0, 0, 0], ["Pd", "1b", 0, 0, 0.5], ["Pd", "1d", 0.5, 0.5, 0.5], ["Pd", "2e", 0, 0.5, 0.5], ["Pd", "2f", 0, 0.5, 0], ["Pd", "8r", 0.2462, 0.2462, 0.252], ["Bi", "1c", 0.5, 0.5, 0]], "relaxed_in": "r²SCAN", "starting_structure": "a calculated one from the Alexandria database"}, "ground_state": {"method": "r²SCAN", "program": "our DFT code", "energy_above_hull_meV_per_atom": 21, "magnetic_order": "ferromagnetic", "kind_of_order_is_decided_in_this_method": false}, "notes_on_the_results": {"notes": ["By Löwdin's projections, Bi's p orbital along the axis of Vzz holds 1.02 electrons, and the two across it 1.01 each on average. These counts move charge from anions to cations, so they compare only between sites with like neighbours, and to about 0.03 electron. In our tests an imbalance of under 0.2 electron followed the gradient poorly.", "The gradient at Pd1, Pd2, Pd3, Pd4 and Pd5 is what is left of large parts that cancel. In our repeats of gradients over 0.3 × 10²¹ V/m² that passed our other checks, our DFT code's and VASP's sizes differed by over a quarter at 3 of 36 sites of Pd and 12 of 55 of Pt.", "At Mn, Pd1, Pd2, Pd3, Pd4 and Pd5, a coarser mesh of k-points may change the gradient by up to a quarter, or by 0.04 × 10²¹ V/m² where it is small.", "Where the asymmetry is near 1, Vzz's sign and axis say little.", "The remaining notes are on the crystal's structure and ground state.", "The magnetic order is undecided, since the lowest states are too close to rank with confidence."]}, "run_times": {"this_property": ["Our DFT code, r²SCAN single point with electric field gradients, 2 runs (16 atoms, spin-polarised, 800 eV cutoff): 59 s (392 k-points) and 5.6 min (768 k-points) on 16 vCPUs.", "Our DFT code, r²SCAN single point (16 atoms, 864 k-points, spin-polarised): 75 s on 16 vCPUs (AMD EPYC).", "Together these used 2.1 vCPU-hours."]}}